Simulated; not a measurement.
{"formula": "NpCu4Al8", "space_group": "I4/mmm", "property": "orbital make-up of the electronic states", "method": {"name": "r²SCAN, with Löwdin's projections of the states", "program": "our DFT code", "known_error": "In our tests on 61 crystals, our DFT code and VASP agreed within 0.05 eV on a centre and 1 point on a share nine times in ten, but another choice of orbitals often changes a share by 10 to 60% of itself, and typically moves a centre by 0.1 eV, or by 0.3 for an early metal's d and 0.7 for a metal's p."}, "notes": ["Our DFT code projects the states on free atoms' orbitals, made orthogonal by Löwdin's method, and our own script averages over energy, so counts and shares are approximate.", "A shell's centre is the mean energy of the middle 80% of its filled states, over all its element's atoms, and its marks are the means around their 10% and 90% points. Its count includes its share of the bonds, so a formally empty shell has one too.", "Energies are from the Fermi level, and states are counted down to −12 eV, or −17 for Np 6d and Al 3p. A shell may have gaps between its marks, so its centre is a mean and needn't be a level. Weight in a distant band can pull a mark far out, and the centre too.", "In reality the 5f states of Np are much changed by spin–orbit coupling and by correlation, which are left out, so their figures are only a rough guide.", "Densities of states are of both spins, and are converged to about 5%, except beside narrow peaks and in dips. Those at the Fermi level are averaged over about 0.1 eV, so beside a steep edge they take in its tail.", "The rest of the states lies in shells that aren't named, such as most elements' outer s, or in no orbital, as between the atoms. Most metals' empty p shells aren't projected on, so their neighbours' counts and shares take in part of that weight.", "The d shell of Np is wide enough to take in part of the neighbours' states, so its weight in the filled states and at the Fermi level can be too high.", "The remaining notes are on the crystal's structure and ground state.", "A partly filled 5f shell has several states in r²SCAN, and a calculation can end in one that is up to 0.1 eV per atom above the lowest, with another gap and another ranking of the magnetic orders. In our tests, r²SCAN's volumes for metals with moments on uranium, plutonium or americium ran from 6% too small to 15% too large.", "The ground state's moments on neptunium are the spins alone, without the orbital moments that spin–orbit coupling brings. The real moments on neptunium, and their order, may be quite different, and in many such metals they vanish.", "DFT can miss strong correlation in the 5f bands of neptunium, so the real states at the Fermi level may be quite different.", "r²SCAN can give a metal moments that are too large, or that the real one lacks, and can choose the wrong order."], "values": {"filled_shells": {"Np 6d": {"electrons_per_atom": 3.1, "centre_eV": -3.17, "lower_mark_eV": -7.2, "upper_mark_eV": -0.7}, "Np 5f": {"electrons_per_atom": 4.2, "centre_eV": -1.16, "lower_mark_eV": -1.8, "upper_mark_eV": -0.7}, "Cu 3d": {"electrons_per_atom": 9.7, "centre_eV": -4.28, "lower_mark_eV": -5.4, "upper_mark_eV": -3.1}, "Al 3p": {"electrons_per_atom": 2.3, "centre_eV": -4.32, "lower_mark_eV": -8.6, "upper_mark_eV": -1.2}}, "states_at_the_fermi_level_per_eV_per_atom": 0.23, "mean_states_per_eV_per_atom_in_ranges_from_the_fermi_level": {"−1.5 to 0 eV": 0.43, "−0.3 to 0 eV": 0.22, "0 to 0.3 eV": 0.26, "0 to 1.5 eV": 0.52}, "shares_at_the_fermi_level_percent": {"Al 3p": 39, "Np 6d": 14, "Np 5f": 14, "Cu 3d": 8, "the rest": 24}, "states_at_the_fermi_level_per_eV_per_atom_of_its_element": {"Np 6d": 0.43, "Np 5f": 0.43, "Cu 3d": 0.059, "Al 3p": 0.14}}, "structure": {"cell": {"a": 8.779, "c": 5.072}, "sites": [["Np", "2a", 0, 0, 0], ["Cu", "8f", 0.25, 0.25, 0.25], ["Al", "8i", 0.3477, 0, 0], ["Al", "8j", 0.2803, 0.5, 0]], "relaxed_in": "r²SCAN", "starting_structure": "a calculated one from the Materials Project"}, "ground_state": {"method": "r²SCAN", "program": "our DFT code", "energy_above_hull_meV_per_atom": 0, "magnetic_order": "antiferromagnetic"}, "notes_on_the_results": {"notes": ["Within 1.5 eV of the Fermi level the density of states, per eV and atom and averaged over about 0.1 eV, is highest (0.87) at −1.20 eV. It stays above half of that from −1.43 to −0.88 eV. Within 1.5 eV of the Fermi level it is lowest (0.21) at −0.10 eV."]}, "run_times": {"this_property": ["Our DFT code, r²SCAN single point with density of states (26 atoms, 6×6×6 k-mesh, 11×11×11 k-mesh for the density of states, spin-polarised): 2.5 min on 16 vCPUs (AMD EPYC)."]}}